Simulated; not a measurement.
{"formula": "Sr2Ni3ZnGe4", "space_group": "P-4m2", "property": "Bader charges", "method": {"name": "r²SCAN, with Bader's analysis of the density", "program": "our DFT code", "known_error": "In our tests on over 100 crystals, our DFT code's and VASP's mean charges of an element differed by 0.01 e in the median, and by about 0.3 e at most, in perchlorates, where our DFT code's match a calculation with all the electrons."}, "notes": ["Sites are numbered by element in the order of the structure's list, and are given only where an element's atoms differ by 0.05 e or more.", "A Bader charge is not an oxidation state: in a salt it's usually smaller, and in an alloy it also counts how the atoms share the space.", "Our own script averages the atoms' charges, and gives any maximum of the density on a bond between two like atoms of a non-metal or metalloid to those atoms.", "Electrons between the atoms, as in an electride, count as an atom's unless the density has a maximum there."], "structure": {"cell": {"a": 4.217, "c": 9.992}, "sites": [["Sr", "2g", 0, 0.5, 0.2524], ["Ni", "1a", 0, 0, 0], ["Ni", "2g", 0, 0.5, 0.6173], ["Zn", "1b", 0.5, 0.5, 0], ["Ge", "1c", 0.5, 0.5, 0.5], ["Ge", "1d", 0, 0, 0.5], ["Ge", "2g", 0, 0.5, 0.8635]], "relaxed_in": "r²SCAN", "starting_structure": "a calculated one from the Alexandria database"}, "values": {"mean_charges_e": {"Sr": 1.35, "Ni": -0.39, "Zn": 0.1, "Ge": -0.41}, "charges_of_unlike_sites_e": {"Ni1": -0.27, "Ni2": -0.45, "Ge1": -0.2, "Ge2": -0.21, "Ge3": -0.62}, "mean_basin_volumes_Å3": {"Sr": 17.3, "Ni": 15.8, "Zn": 15.3, "Ge": 20.1}}, "ground_state": {"method": "r²SCAN", "program": "our DFT code", "energy_above_hull_meV_per_atom": 38, "magnetic_order": "none"}, "run_times": {"this_property": ["Our DFT code, r²SCAN single point with Bader charges (10 atoms, 486 k-points): 55 s on 4 vCPUs (AMD EPYC)."]}}